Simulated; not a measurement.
{"formula": "HfNiPtCu", "space_group": "I-4m2", "property": "surface energy and work function", "of": {"face": "(0 0 1)", "terminations": ["HfCu, with NiPt at 1.91 Å beneath it as cut", "NiPt, with HfCu at 1.91 Å beneath it as cut"]}, "method": {"name": "r²SCAN on a slab", "program": "dft", "known_error": "In our r²SCAN tests, work functions were 0.2 eV too low on average and up to 0.7 (37 faces of 16 crystals), and five elements' mean surface energies within 21% of measurement; compounds' are untested."}, "notes": ["The slab has no spin, so any moment that Ni would take up at the face is left out.", "The surface stress is rough: in our test on one face of a metal, it went from 0.8 to 1.9 N/m with the mesh and the thickness.", "The cut breaks 13.3 Hf–Ni (2.72 Å), 13.3 Hf–Pt (2.72 Å), 13.3 Ni–Cu (2.72 Å) and 13.3 Pt–Cu (2.72 Å) bonds per nm², for the two new faces together.", "The slab's two sides differ, so its energy and stress are their means, and any pair of numbers is in the order of the terminations.", "The slab is bare and stoichiometric. A learned potential (PET-OMat) chose its cut and starting positions, from which r²SCAN relaxed it, with its middle held. A reconstruction may have been missed, and no other thickness was tried.", "The values leave out spin–orbit coupling."], "structure": {"cell": {"a": 3.871, "c": 7.649}, "sites": [["Hf", "2a", 0, 0, 0], ["Ni", "2c", 0, 0.5, 0.25], ["Pt", "2d", 0, 0.5, 0.75], ["Cu", "2b", 0, 0, 0.5]], "relaxed_in": "r²SCAN", "starting_structure": "a calculated one from the Alexandria database", "slab": {"atoms": 16, "thickness_A": 15.3, "surface_cell": {"a": 3.87, "b": 3.87, "gamma": 90.0}}}, "values": {"mean_surface_energy_J_per_m2": 2.3, "work_function_eV": [4.21, 4.6], "mean_tensile_surface_stress_averaged_over_directions_N_per_m": 2.6, "outer_atoms_move_out_from_slab_middle_A": [{"Hf": 0.01, "Cu": -0.13}, {"Ni": -0.15, "Pt": -0.1}]}, "ground_state": {"method": "r²SCAN", "program": "dft", "energy_above_hull_meV_per_atom": 39, "magnetic_order": "none"}, "run_times": {"this_property": ["The learned potential PET-OMat, first guess at the structure, which DFT may not use (4 atoms): 9 s on 4 vCPUs (AMD EPYC).", "The learned potential PET-OMat, screening and relaxations of candidate slabs, 3 runs (at most 112 atoms): from 31 s (1 face) to 91 s (13 faces) on 16 vCPUs (AMD EPYC), summing to 2.6 min.", "r²SCAN relaxation in a fixed cell, 4 runs (cell with vacuum, 5 steps): from 19 s (16 atoms, 100 k-points) to 2.2 min (40 atoms, 40 k-points) on 16 vCPUs, summing to 4.6 min.", "r²SCAN single point, 5 runs: from 24 s (16 atoms, 196 k-points, cell with vacuum) to 2.0 min (40 atoms, 96 k-points, cell with vacuum) on 16 vCPUs (AMD EPYC), summing to 4.4 min.", "r²SCAN single point, 3 runs (4 atoms): from 34 s (3,332 k-points) to 39 s (3,600 k-points) on 4 vCPUs (AMD EPYC), summing to 1.8 min.", "Together these used 3.2 vCPU-hours.", "These runs were for 4 cuts of its faces together."]}}